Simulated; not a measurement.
{"formula": "La3YO6", "space_group": "Ia-3", "property": "Seebeck coefficient against doping and temperature", "of": {"carriers": "holes"}, "method": {"name": "Boltzmann equation at a constant relaxation time, on r²SCAN's bands with spin–orbit coupling", "program": "The DFT code and BoltzTraP2 26.3.1"}, "notes": ["BoltzTraP2 interpolated the bands from 33 k-points that symmetry leaves distinct, and misses further points near the edges by about 2 meV.", "Each mass is that of one parabolic band with as many holes and the same conductivity or Seebeck coefficient.", "While one sign of carrier conducts, the coefficient depends on how the relaxation time changes with energy, and not on its length. The second set of values has scattering in proportion to the density of states, which in doped crystals missed measurements by more, nearly always falling short, and sometimes had the wrong sign.", "The highest power factor is sought among the dopings of 10¹⁷ to 10²¹ per cm³ that give the coefficient the carriers' own sign, and leave the Fermi level within 0.5 eV of the gap.", "Doping only moves the Fermi level in the static crystal's bands, which is crude at 10²¹ per cm³. Phonon drag and polarons are left out, and whether the crystal can be so doped or so heated isn't calculated.", "The remaining notes are on the crystal's structure and ground state.", "The gap in r²SCAN is typically 20 to 30% too narrow, by our tests."], "caution": "Some of these results are doubtful; see the notes after them.", "values": {"net_doping_per_cm3": [1e+18, 1e+19, 1e+20, 1e+21], "seebeck_coefficient_microvolt_per_K": {"300 K": [553, 357, 177, 56], "600 K": [680, 482, 289, 120], "900 K": [762, 564, 367, 184]}, "seebeck_coefficient_with_scattering_by_density_of_states_microvolt_per_K": {"300 K": [477, 281, 100, -25], "600 K": [599, 401, 207, 32], "900 K": [678, 480, 283, 93]}, "conductivity_over_relaxation_time_1e18_per_ohm_m_s": {"300 K": [0.013, 0.13, 1.2, 5.8], "600 K": [0.0059, 0.059, 0.55, 3.5], "900 K": [0.0029, 0.029, 0.28, 2.2]}, "fermi_level_below_the_valence_band_top_eV": {"300 K": [-0.1, -0.04, 0.03, 0.13], "600 K": [-0.3, -0.18, -0.06, 0.08], "900 K": [-0.53, -0.35, -0.17, 0.01]}, "conductivity_mass_in_electron_masses": {"300 K": [2.1, 2.1, 2.4, 4.8], "600 K": [4.8, 4.8, 5.1, 8.0], "900 K": [9.6, 9.6, 9.9, 13]}, "seebeck_mass_in_electron_masses": {"300 K": [1.6, 1.6, 1.7, 1.9], "600 K": [2.1, 2.1, 2.2, 2.3], "900 K": [2.7, 2.7, 2.7, 2.8]}, "highest_power_factor_over_relaxation_time_1e10_W_per_m_K2_s": {"300 K": 3.7, "600 K": 6.1, "900 K": 7.6}, "doping_at_that_power_factor_per_cm3": {"300 K": 2e+20, "600 K": 4e+20, "900 K": 1e+21}, "seebeck_coefficient_at_that_power_factor_microvolt_per_K": {"300 K": 148, "600 K": 182, "900 K": 187}, "gap_of_these_bands_eV": 3.47}, "structure": {"cell": {"a": 11.192}, "sites": [["La", "24d", 0.2815, 0, 0.25], ["Y", "8a", 0, 0, 0], ["O", "48e", 0.0954, 0.1343, 0.6266]], "relaxed_in": "r²SCAN", "starting_structure": "an ordered model of a disordered alloy, made by putting other elements into a structure from the Materials Project or the Crystallography Open Database and relaxing it with the learned potential PET-OMat"}, "ground_state": {"method": "r²SCAN", "program": "dft", "energy_above_hull_meV_per_atom": 23, "magnetic_order": "none"}, "notes_on_the_results": {"notes": ["The bands have a gap of 3.47 eV, against a gap of 3.48 eV without spin–orbit coupling. r²SCAN puts empty f bands too low and filled ones too high, so these results would be unreliable if the narrow f bands of La lay near a band edge, which this calculation doesn't tell.", "Within 0.3 eV of their top, the valence bands have maxima at H (one valley), at Γ (one valley, 0.18 eV lower), at H (one valley, shared by 2 bands, 0.22 eV lower), at Γ (one valley, 0.27 eV lower) and further off at other points. Valleys with a barrier of under 15 meV between them count as one.", "The remaining notes are on the crystal's structure and ground state.", "Another structure of this formula, one built by analogy in space group R-3, lies 20 meV per atom below the crystal."], "on_the_method": {"known_error": "In our only tests with gaps over 1 eV in r²SCAN, on three oxides and TiCoSb, whose gaps reach 2.2 eV, it fell short of all 14 measured coefficients, typically by a third."}}, "run_times": {"this_property": ["r²SCAN+SOC single point with band energies, 3 runs (40 atoms, 3×3×3 k-mesh): from 28 s (bands at 2 k-points) to 2.4 min (bands at 51 k-points) on 16 vCPUs (AMD EPYC), summing to 3.5 min.", "BoltzTraP2, band interpolation and Boltzmann transport (40 atoms, 41 bands, 33 irreducible k-points): 5 s on 4 vCPUs (AMD EPYC).", "BoltzTraP2, band interpolation and search for valleys (40 atoms, 41 bands, 33 irreducible k-points): 2 s on 4 vCPUs (AMD EPYC).", "Together these used 57 vCPU-minutes."]}}